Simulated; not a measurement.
{"formula": "Sr3SeS2", "space_group": "P-3m1", "property": "relaxed structure and formation energy", "method": {"name": "r²SCAN+rVV10", "program": "dft", "known_error": "On compounds with a large volume per atom in our tests, it missed measured formation enthalpies by 0.06 eV per atom and volumes by 1.7% on average. Its competing phases and elements may have used any of our builds. Put on one zero, their energies agreed within 0.13 meV per atom in nine of ten, but about one magnetic run in fifty ended in another state."}, "notes": ["A learned potential took the relaxation's first steps, and DFT finished it. No distortion of lower symmetry was looked for, except any that an order of spins or orbitals brings, so the crystal may be unstable against one.", "The hull is built from a list of measured and predicted phases of these elements, in the same method. Most of those were relaxed by a learned potential and then loosely by DFT, which in a few left the potential's cell as it was.", "A label such as Sr1 counts that element's sites, in the structure's order.", "The formation energy is relative to fcc Sr (ferromagnetic in r²SCAN+rVV10, unlike the real metal; the moments lower that metal by about 8 meV per Sr atom), trigonal Se and orthorhombic S₈.", "Our list of phases has no other structure of this formula, so none was compared.", "The gap in r²SCAN+rVV10 is typically 20 to 30% too narrow, by our tests."], "structure": {"cell": {"a": 4.306, "c": 10.556}, "sites": [["Sr", "1a", 0, 0, 0], ["Sr", "2d", "1/3", "2/3", 0.3259], ["Se", "1b", 0, 0, 0.5], ["S", "2d", "1/3", "2/3", 0.837]], "relaxed_in": "r²SCAN+rVV10", "before_relaxation": {"source": "a calculated one from the Open Quantum Materials Database", "space_group": "P-3m1", "cell": {"a": 4.333, "c": 10.616}, "sites": [["Sr", "1a", 0, 0, 0], ["Sr", "2d", "1/3", "2/3", 0.3256], ["Se", "1b", 0, 0, 0.5], ["S", "2d", "1/3", "2/3", 0.8373]]}}, "values": {"formation_energy_eV_per_atom": -2.45, "energy_above_hull_meV_per_atom": 5, "cohesive_energy_eV_per_atom": 4.9, "band_gap_eV": 2.66, "gap_is_direct": false, "least_direct_gap_eV": 3.16, "density_g_per_cm3": 3.98, "volume_Å3_per_atom": 28.25, "magnetic_order": "none", "dimensions_of_bonding": 3, "is_polar": false, "nearest_neighbours_Å": {"Sr–S": 3.02, "Sr–Se": 3.09}, "neighbours": {"Sr1": "6 S at 3.02 Å [SrS₆ octahedron]", "Sr2": "3 S at 3.02 Å and 3 Se at 3.09 Å [SrS₃Se₃ octahedron]", "Se": "6 Sr at 3.09 Å", "S": "6 Sr at 3.02 Å"}, "lowest_mixture_of_other_formulas": [{"formula": "SrS", "space_group": "Fm-3m", "share_of_atoms": 0.667, "formation_energy_eV_per_atom": -2.489, "structure_is_from": "the Materials Project"}, {"formula": "SrSe", "space_group": "Fm-3m", "share_of_atoms": 0.333, "formation_energy_eV_per_atom": -2.388, "structure_is_from": "the Materials Project"}], "energy_above_that_mixture_meV_per_atom": 5}, "notes_on_the_results": {"notes": ["Through its 6 S, Sr1 shares edges with 12 Sr, and corners with 6 Sr (Sr–S–Sr 180°). Through its 3 Se and 3 S, Sr2 shares edges with 12 Sr, and corners with 6 Sr (Sr–S/Se–Sr 180°).", "The relaxed crystal is itself among the listed phases, one from OQMD.", "No moments survive from a start with parallel spins.", "The band gap is indirect, from Γ to M. The least direct gap lies at M."]}, "run_times": {"relaxation_and_ground_state": ["The learned potential PET-MAD, first guess at the structure, which DFT may not use (6 atoms): 11 s on 4 vCPUs (AMD EPYC).", "r²SCAN+rVV10 single point, 2 runs (6 atoms): 9 s (243 k-points) and 10 s (81 k-points, spin-polarised) on 4 vCPUs (AMD EPYC).", "r²SCAN+rVV10 relaxation (6 atoms, 81 k-points, 5 steps): 11 s on 4 vCPUs (AMD EPYC).", "r²SCAN+rVV10 single point with band energies, 2 runs (6 atoms, 81 k-points): 9 s (bands at 11 k-points) and 15 s (bands at 58 k-points) on 4 vCPUs (AMD EPYC).", "Together these used 4.3 vCPU-minutes."]}}